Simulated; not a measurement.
{"formula": "WTe2", "space_group": "Pmn2_1", "property": "vacancy", "of": {"defect": "W vacancy", "site": ["W", "2a", 0, 0.5882, 0.4852], "charge": 0}, "method": {"name": "r²SCAN+rVV10 supercell, relaxed in a fixed cell", "program": "dft", "known_error": "In 25 pure metals the vacancy's energy was 0.3 eV from the measured one on average and up to 1.1 eV off; no alloy or metallic compound was checked, and of magnetic compounds only two oxides, whose O vacancies were 0.3 and 0.9 eV too high."}, "notes": ["It is in a supercell of 48 atoms that repeats every 9.4 Å.", "In the compound the chemical potential of W is at most its element's, and wherever it is lower, the vacancy costs less by as much.", "An element's sites are numbered in the order in which the structure lists them.", "The values leave out spin–orbit coupling."], "caution": "The crystal's structure or ground state is in some doubt; see the notes after the results.", "structure": {"cell": {"a": 3.5, "b": 6.278, "c": 14.379}, "sites": [["W", "2a", 0, 0.0565, 0], ["W", "2a", 0, 0.5882, 0.4852], ["Te", "2a", 0, 0.1921, 0.3914], ["Te", "2a", 0, 0.3144, 0.8481], ["Te", "2a", 0, 0.6603, 0.0938], ["Te", "2a", 0, 0.8453, 0.6372]], "relaxed_in": "r²SCAN+rVV10", "starting_structure": "a calculated one from the Materials Project"}, "values": {"formation_energy_with_its_atom_put_in_its_element_eV": 2.12, "the_same_with_no_atom_moved_eV": 2.65, "element_as": "bcc W (space group Im-3m)", "change_of_net_moment_muB": 0.0}, "ground_state": {"method": "r²SCAN+rVV10", "program": "dft", "energy_above_hull_meV_per_atom": 0, "magnetic_order": "none"}, "notes_on_the_results": {"notes": ["Of the sites that DFT relaxed, the cheapest is W2.", "Relaxing moves the nearest atoms: 6 Te by between 0.33 Å inwards and 0.13 Å outwards; 2 W by 0.11 Å inwards on average. The distances that shorten by 0.4 Å or more, to under 3.6 Å, are 2 Te–Te from 3.52 to 2.96 Å.", "A learned potential (PET-OMat) gave DFT its first guesses, and found no other low minimum by pushing the atoms around this vacancy. Also relaxed: W1 from its first guess, at the same energy (its largest move is Te's 0.72 Å and its tightest new contact is Te–Te at 2.95 Å); W1 from the undistorted crystal, 0.13 eV higher (its largest move is Te's 0.31 Å); W2 from the undistorted crystal, 0.13 eV higher (its largest move is Te's 0.36 Å).", "The remaining notes are on the crystal's structure and ground state.", "The ground state's bands, in r²SCAN+rVV10, touch or overlap only slightly, and that functional can close a real gap."]}, "run_times": {"this_property": ["The learned potential PET-OMat, relaxations of a supercell with a vacancy (47 atoms, 2 defect positions): 79 s on 16 vCPUs (AMD EPYC).", "r²SCAN+rVV10 relaxation in a fixed cell, 5 runs (16 k-points): from 7.5 min (48 atoms, 5 steps) to 17 min (47 atoms, 10 steps) on 16 vCPUs, summing to 68 min.", "r²SCAN+rVV10 single point, 16 runs: from 38 s (12 atoms, 432 k-points) to 17 min (47 atoms, 108 k-points) on 16 vCPUs, summing to 1.7 h.", "r²SCAN+rVV10 single point (12 atoms, 64 k-points): 57 s on 4 vCPUs (Intel Xeon).", "Together these used 46 vCPU-hours.", "Its runs, timed or not, include those on the perfect crystal, but not any shared ones behind its element's energy."]}}